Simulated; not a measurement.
{"formula": "La4SiSe2S", "space_group": "P2/m", "property": "electron–phonon coupling and superconductivity", "method": {"name": "Harmonic phonons and their coupling to the electrons by linear response in r²SCAN, without spin–orbit coupling, and then the isotropic Eliashberg equations, with an assumed μ* of 0.13, the conventional value (arXiv:cond-mat/9604124), which we take at the phonons' root mean square energy", "program": "dft", "known_error": "In our tests on 39 superconductors it gave 0.3 to 5.5 times the measured transition temperature, and typically 1.3 times, on 20 its λ was typically 1.5 times the value inferred from experiment, and a few metals that hardly superconduct, or don't, got transitions of up to 12 K."}, "notes": ["The mesh of phonons stands for a supercell 12 Å wide. The electrons' smearing of 0.4 eV, with which the phonons were calculated, can hide a weak charge-density wave. For the sums over the Fermi surface, the phonons and their coupling were interpolated onto a much denser mesh.", "A transition temperature of zero means that none was found down to 0.1 K."], "caution": "Some of these results are doubtful; see the notes after them.", "values": {"electron_phonon_coupling_lambda": 0.27, "lambda_by_the_element_that_moves": {"La": 0.16, "Si": 0.03, "Se": 0.05, "S": 0.02}, "three_lowest_branches_share_of_lambda_percent": 10, "most_strongly_coupled_share_of_the_zone_that_gives_half_of_lambda_percent": 44, "superconducting_temperature_K": 0.0, "superconducting_temperature_at_other_mu_star_K": {"0.10": 0, "0.16": 0}, "superconducting_temperature_anisotropic_K": 0.0, "sommerfeld_coefficient_with_phonon_enhancement_mJ_per_K2_per_mol_of_formula_units": 9.9, "states_of_both_spins_at_fermi_level_per_eV_per_atom": 0.41, "plasma_energy_eV": 3.7, "root_mean_square_fermi_speed_1e6_m_per_s": 0.6, "coupling_weighted_logarithmic_mean_phonon_energy_meV": 15, "coupling_weighted_root_mean_square_phonon_energy_meV": 18, "lambda_times_mean_square_phonon_energy_meV2": 91, "phonon_energy_below_which_half_of_lambda_lies_meV": 14, "highest_phonon_energy_meV": 34}, "structure": {"cell": {"a": 7.403, "b": 4.294, "c": 7.492, "beta": 109.34}, "sites": [["La", "2m", 0.2522, 0, 0.7627], ["La", "2n", 0.2457, 0.5, 0.239], ["Si", "1a", 0, 0, 0], ["Se", "1f", 0, 0.5, 0.5], ["Se", "1g", 0.5, 0, 0.5], ["S", "1e", 0.5, 0.5, 0]], "relaxed_in": "r²SCAN+rVV10", "starting_structure": "a calculated one from the Alexandria database"}, "ground_state": {"method": "r²SCAN+rVV10", "program": "dft", "energy_above_hull_meV_per_atom": 10, "magnetic_order": "none"}, "notes_on_the_results": {"notes": ["The values aren't for the structure given, but for the one to which it relaxes again in r²SCAN without dispersion forces, where its volume is 1.3% larger.", "With an eighth of the points on the mesh for the Fermi surface, λ comes out within 1%. The full mesh's density of states is within 3% of the converged one. The phonons' own mesh wasn't refined. The phonons were calculated directly at none of the wavevectors that would double the primitive cell, so an instability there could be missed."]}, "run_times": {"this_property": ["r²SCAN single point (8 atoms, 48 k-points): 6 s on 4 vCPUs (Intel Xeon).", "r²SCAN single point (8 atoms, 384 k-points): 19 s on 16 vCPUs (Intel Xeon).", "r²SCAN relaxation (8 atoms, 168 k-points, 5 steps): 8 s on 16 vCPUs (AMD EPYC).", "r²SCAN DFPT electron–phonon coupling with its ground state, Boltzmann resistivity and Eliashberg equations (8 atoms, 243 k-points, 9-point q-mesh, 4,608-point fine k- and q-mesh): 23 min on 60 vCPUs (Intel Xeon).", "Together these used 23 vCPU-hours."]}}